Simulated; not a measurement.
{"material": "amorphous SiO₂/largely crystalline HfO₂ with an oxide layer of 75% Sn and 25% Ga", "family": "dipole layers between amorphous silica and largely crystalline hafnia", "design": {"dopant": "Sn", "codopant": "Ga", "share": 25}, "added_cations_1e14_per_cm2": {"Ga": 1.81, "Sn": 5.44}, "method": "Learned potentials made this structure. NEP89 quenched the two films, and PET-MAD relaxed them, and then, with every mass set to 25 u, melted the middle of the stack at 5000 K, held it at 3200 K for 4.5 ps, cooled it to 1400 K in 9 ps and then to 100 K, and relaxed it. r²SCAN at 500 eV (PAW, Γ point, dipole correction) then relaxed it for up to 12 steps, towards 0.12 eV/Å. Atoms tagged 0 stayed where the potentials put them, and those tagged 2 moved as one body. The undoped stacks' and crystalline oxides' values were calculated beforehand in the DFT code, with the same PAW files. A threshold shift is the vacuum step of a blank, which is the same stack with a layer of HfO₂, less this stack's.", "check_against_measurements": "This method missed its check: for six elements, differences between mean shifts were 0.32 V off, where 0.25 was allowed and predicting no change gives 0.44. That supports a large change's direction, and not its size. The other quantities are unchecked. No measured shift was compared for Ga. No measured shift was compared for Sn.", "limits": "There is no silicon channel, gate metal or fixed charge, and the layer was put at the interface by hand. The potentials have no explicit long-range electrostatics. PET-MAD's energies favour large dipoles more than r²SCAN's do, so it probably exaggerates differences between layers. The slab's free faces can set its gap. The melt's height is fixed by an assumed volume for each oxide, which the added thickness mostly repeats.", "note": "This is one small glass. Its step scatters from glass to glass by 0.6 to 1.2 V, depending on the layer, so only the mean of many is a prediction. A state's shares are as the DFT code divides it among the atoms, and another division would give other shares.", "zero_of_the_shifts": "The blank only adds HfO₂ to HfO₂, which should shift nothing, yet its vacuum step lies 0.26 ± 0.05 V from that of the stack with no layer, for an unknown cause. So the zero of these shifts is unsure by about that much, and those from the blank were mostly more negative than the measured ones.", "threshold_shift_of_all_cells_V": {"mean": 0.114, "standard_error": 0.069, "cells": 120, "mean_from_the_stack_with_no_layer": 0.375}, "r2SCAN": {"vacuum_step_hafnia_less_silica_eV": -1.734, "slab_gap_eV": 3.016, "highest_filled_state_shares": {"Si": 0.0, "O": 0.94, "Hf": 0.06, "Sn": 0.0, "Ga": 0.0}, "lowest_empty_state_shares": {"Si": 0.02, "O": 0.59, "Hf": 0.07, "Sn": 0.28, "Ga": 0.05}, "threshold_shift_V": 0.573, "largest_force_left_eV_per_angstrom": 0.055, "dopants": {"Ga": {"effective_coordination_number": 3.88, "oxygen_bond_angstrom": 1.856, "share_of_its_oxygens_on_Si": 0.25, "share_of_its_oxygens_on_Hf": 0.75}, "Sn": {"effective_coordination_number": 5.18, "oxygen_bond_angstrom": 2.046, "share_of_its_oxygens_on_Si": 0.3, "share_of_its_oxygens_on_Hf": 0.57}}, "Si_O_Si_bridges": 42, "oxygens_on_one_Si": 12, "O_O_bonds": 0}, "structure_from_the_learned_potentials": {"cell_angstrom": [10.5, 10.5, 30.0], "elements": "Si Si O O Si O Si O Si Si O O O O O O Si O O Si O O Si O O O O O Si O O O O Si O O Si Si O O Si O Si Si O O Si Si O O O O O O Si O O O O O O O Si O O Si O Si Si O O Si O O O O O O Hf O Hf O O O Hf O O O O O O O Hf O O Hf O O O Hf O Hf Hf Hf Hf O Hf O Hf Hf O Hf O O O O O Hf O O Hf Hf O O Hf Hf O O O O O O O O O Hf Hf O O O Hf O Hf Hf O O O Sn Sn O O Sn O O O O O O Sn Ga Sn Ga Sn O O O O", "tags": "01010000111000011101111001001111111001100001110001010110001110011110111022211112211121111122122211112122122121122121211221212111121112221121111211111111111111111111111", "positions_angstrom": [[4.026, 0.804, 6.433], [8.914, 4.394, 10.755], [7.85, 9.579, 5.587], [8.093, 5.733, 10.272], [6.425, 9.243, 6.345], [7.815, 1.216, 8.801], [9.622, 6.257, 6.262], [5.628, 2.714, 9.08], [1.875, 10.123, 14.086], [2.701, 2.519, 10.976], [1.647, 5.583, 12.103], [0.784, 2.546, 5.742], [5.471, 4.987, 5.793], [0.204, 5.222, 5.562], [9.85, 6.064, 7.881], [6.12, 7.529, 10.221], [6.911, 2.063, 9.845], [2.107, 9.855, 9.796], [6.724, 6.075, 7.854], [6.696, 6.17, 9.521], [10.171, 4.275, 9.754], [3.524, 3.814, 10.466], [0.816, 4.299, 12.666], [9.876, 7.841, 5.915], [8.093, 5.905, 5.753], [5.552, 0.922, 13.308], [2.8, 4.302, 5.681], [1.184, 4.244, 7.755], [5.037, 7.785, 11.436], [6.247, 0.979, 10.815], [1.549, 6.191, 9.528], [2.019, 1.926, 9.636], [8.814, 9.989, 15.109], [4.685, 3.999, 9.366], [5.622, 5.093, 10.029], [3.598, 0.368, 7.966], [8.024, 10.09, 8.71], [2.057, 6.682, 10.999], [4.874, 9.406, 11.627], [4.524, 2.376, 6.277], [1.084, 0.961, 6.045], [5.212, 10.276, 5.961], [9.383, 9.387, 6.157], [8.96, 9.712, 11.554], [9.709, 4.417, 12.206], [3.764, 1.423, 11.508], [1.238, 4.073, 6.143], [2.177, 0.593, 8.755], [4.113, 4.438, 7.934], [6.614, 3.034, 15.69], [6.049, 7.687, 5.946], [3.614, 7.109, 10.985], [2.629, 0.649, 5.565], [8.206, 9.444, 10.16], [8.203, 3.272, 15.794], [6.734, 9.429, 7.947], [9.28, 9.691, 7.762], [1.032, 0.646, 7.633], [7.874, 3.139, 10.616], [1.56, 2.979, 12.024], [1.196, 7.994, 11.365], [10.432, 10.447, 5.464], [4.257, 4.004, 6.376], [8.593, 4.8, 15.98], [8.251, 0.289, 12.487], [1.385, 9.577, 11.208], [10.438, 10.282, 11.207], [0.467, 5.274, 8.775], [5.076, 0.518, 11.819], [9.062, 8.269, 12.32], [2.196, 10.124, 12.507], [6.55, 6.152, 6.26], [5.326, 9.735, 23.724], [7.792, 8.316, 22.382], [2.776, 9.858, 23.838], [3.16, 8.508, 17.632], [3.808, 2.813, 19.837], [0.143, 1.083, 21.886], [10.326, 9.444, 18.809], [10.299, 9.886, 23.88], [9.628, 1.312, 23.528], [0.988, 2.583, 16.736], [0.148, 8.138, 21.896], [5.477, 7.069, 12.826], [9.395, 4.649, 23.395], [6.678, 10.244, 20.19], [0.921, 4.28, 14.272], [0.289, 7.582, 18.086], [8.729, 2.537, 19.572], [0.122, 4.784, 21.814], [2.887, 6.516, 23.765], [7.816, 4.464, 22.211], [5.367, 1.485, 19.912], [0.391, 2.975, 23.674], [8.261, 6.341, 23.855], [6.547, 9.92, 22.154], [3.354, 0.947, 17.653], [8.642, 10.334, 17.64], [5.121, 5.163, 21.612], [10.364, 0.98, 16.183], [5.356, 1.26, 21.919], [9.43, 6.1, 17.311], [4.031, 8.198, 23.276], [1.721, 2.971, 22.148], [3.51, 8.375, 19.905], [2.544, 8.225, 21.862], [1.432, 9.922, 22.231], [7.602, 7.707, 14.854], [4.083, 1.012, 23.528], [2.32, 1.15, 19.324], [0.335, 1.036, 18.535], [9.453, 7.991, 23.432], [0.201, 6.401, 23.736], [5.114, 8.293, 21.423], [2.621, 4.763, 21.921], [6.183, 1.773, 18.104], [5.608, 1.702, 24.536], [3.97, 4.939, 19.881], [3.932, 10.418, 19.959], [8.478, 2.921, 24.236], [6.757, 6.29, 22.338], [10.465, 3.226, 18.551], [7.866, 0.831, 22.807], [1.333, 2.932, 20.001], [4.15, 4.899, 23.43], [7.551, 4.285, 19.998], [6.26, 0.155, 15.716], [7.852, 7.463, 17.693], [10.168, 7.05, 15.608], [3.307, 2.976, 23.599], [2.631, 6.483, 20.107], [5.993, 4.443, 18.701], [0.905, 0.824, 14.521], [5.379, 6.728, 23.712], [2.561, 1.107, 22.007], [1.514, 6.426, 22.167], [4.407, 10.147, 16.602], [1.536, 9.723, 20.008], [5.839, 4.254, 24.216], [6.522, 2.861, 20.899], [7.32, 9.05, 16.438], [2.607, 6.42, 15.895], [6.994, 8.225, 19.429], [6.668, 2.769, 23.297], [4.929, 7.074, 19.038], [9.184, 4.884, 18.904], [3.662, 4.955, 17.849], [1.946, 4.267, 15.97], [1.399, 7.954, 16.349], [5.927, 9.307, 17.93], [8.742, 2.213, 14.642], [5.224, 3.825, 16.863], [8.911, 2.447, 17.068], [5.214, 8.187, 15.819], [0.662, 9.747, 16.821], [8.838, 8.787, 19.835], [3.678, 3.337, 15.727], [5.505, 5.674, 15.882], [9.485, 8.253, 14.195], [7.939, 1.373, 18.375], [7.335, 0.85, 14.113], [5.926, 6.968, 14.538], [4.288, 6.808, 17.076], [0.66, 4.925, 17.395], [1.048, 8.69, 14.344], [7.258, 6.393, 20.384], [3.165, 9.978, 15.055]]}, "structure_after_r2SCAN": {"cell_angstrom": [10.5, 10.5, 30.0], "elements": "Si Si O O Si O Si O Si Si O O O O O O Si O O Si O O Si O O O O O Si O O O O Si O O Si Si O O Si O Si Si O O Si Si O O O O O O Si O O O O O O O Si O O Si O Si Si O O Si O O O O O O Hf O Hf O O O Hf O O O O O O O Hf O O Hf O O O Hf O Hf Hf Hf Hf O Hf O Hf Hf O Hf O O O O O Hf O O Hf Hf O O Hf Hf O O O O O O O O O Hf Hf O O O Hf O Hf Hf O O O Sn Sn O O Sn O O O O O O Sn Ga Sn Ga Sn O O O O", "tags": "01010000111000011101111001001111111001100001110001010110001110011110111022211112211121111122122211112122122121122121211221212111121112221121111211111111111111111111111", "positions_angstrom": [[4.026, 0.804, 6.433], [8.883, 4.385, 10.733], [7.85, 9.579, 5.587], [8.06, 5.725, 10.267], [6.425, 9.243, 6.345], [7.815, 1.216, 8.801], [9.622, 6.257, 6.262], [5.628, 2.714, 9.08], [1.631, 10.048, 14.088], [2.651, 2.517, 10.948], [1.593, 5.57, 12.119], [0.784, 2.546, 5.742], [5.471, 4.987, 5.793], [0.204, 5.222, 5.562], [9.85, 6.064, 7.881], [6.07, 7.519, 10.211], [6.894, 2.048, 9.842], [2.036, 9.879, 9.82], [6.724, 6.075, 7.854], [6.67, 6.168, 9.513], [10.157, 4.283, 9.753], [3.523, 3.789, 10.474], [0.748, 4.278, 12.653], [9.876, 7.841, 5.915], [8.093, 5.905, 5.753], [5.391, 0.954, 13.257], [2.8, 4.302, 5.681], [1.184, 4.244, 7.755], [4.972, 7.76, 11.409], [6.197, 0.967, 10.801], [1.55, 6.175, 9.528], [1.984, 1.951, 9.593], [8.527, 9.894, 15.112], [4.677, 3.991, 9.365], [5.597, 5.095, 10.033], [3.598, 0.368, 7.966], [8.024, 10.09, 8.71], [1.995, 6.668, 11.008], [4.824, 9.38, 11.616], [4.524, 2.376, 6.277], [1.084, 0.961, 6.045], [5.212, 10.276, 5.961], [9.383, 9.387, 6.157], [8.858, 9.607, 11.55], [9.651, 4.402, 12.191], [3.657, 1.354, 11.446], [1.238, 4.073, 6.143], [2.177, 0.593, 8.755], [4.113, 4.438, 7.934], [6.299, 2.96, 15.653], [6.049, 7.687, 5.946], [3.539, 7.119, 10.975], [2.629, 0.649, 5.565], [8.153, 9.388, 10.134], [7.884, 3.191, 15.71], [6.734, 9.429, 7.947], [9.28, 9.691, 7.762], [1.032, 0.646, 7.633], [7.854, 3.12, 10.615], [1.519, 2.976, 12.008], [1.104, 7.968, 11.338], [10.432, 10.447, 5.464], [4.257, 4.004, 6.376], [8.309, 4.708, 15.882], [8.079, 0.1, 12.52], [1.285, 9.552, 11.206], [10.323, 10.23, 11.254], [0.467, 5.274, 8.775], [4.989, 0.496, 11.758], [8.954, 8.142, 12.282], [2.06, 10.071, 12.54], [6.55, 6.152, 6.26], [4.723, 9.548, 23.699], [7.188, 8.129, 22.356], [2.173, 9.672, 23.812], [2.766, 8.393, 17.598], [3.317, 2.626, 19.817], [-0.465, 0.91, 21.861], [9.852, 9.338, 18.763], [9.696, 9.7, 23.855], [9.024, 1.125, 23.502], [0.653, 2.512, 16.75], [-0.45, 7.942, 21.883], [5.381, 7.015, 12.792], [8.791, 4.463, 23.369], [6.127, 10.027, 20.176], [0.776, 4.232, 14.26], [-0.117, 7.496, 18.052], [8.265, 2.403, 19.496], [-0.506, 4.592, 21.774], [2.284, 6.329, 23.74], [7.212, 4.277, 22.185], [4.882, 1.267, 19.858], [-0.212, 2.788, 23.648], [7.657, 6.155, 23.83], [5.944, 9.733, 22.129], [2.983, 0.798, 17.717], [8.204, 10.216, 17.632], [4.548, 4.933, 21.583], [10.071, 0.897, 16.138], [4.752, 1.073, 21.893], [9.066, 5.986, 17.279], [3.427, 8.012, 23.25], [1.117, 2.784, 22.123], [3.001, 8.185, 19.894], [1.94, 8.039, 21.836], [0.829, 9.735, 22.206], [7.318, 7.614, 14.827], [3.479, 0.825, 23.503], [1.847, 0.996, 19.326], [-0.101, 0.933, 18.473], [8.85, 7.804, 23.407], [-0.403, 6.215, 23.711], [4.519, 8.079, 21.441], [2.018, 4.577, 21.895], [5.697, 1.596, 18.015], [5.005, 1.516, 24.51], [3.445, 4.729, 19.832], [3.406, 10.208, 19.982], [7.875, 2.735, 24.211], [6.153, 6.104, 22.312], [10.022, 3.119, 18.511], [7.263, 0.645, 22.781], [0.837, 2.788, 19.993], [3.547, 4.712, 23.404], [7.087, 4.108, 19.989], [5.954, 0.03, 15.665], [7.465, 7.324, 17.659], [9.86, 6.956, 15.582], [2.704, 2.789, 23.573], [2.137, 6.284, 20.069], [5.535, 4.282, 18.689], [0.638, 0.742, 14.512], [4.776, 6.541, 23.686], [1.957, 0.92, 21.981], [0.911, 6.239, 22.141], [4.105, 10.078, 16.627], [0.992, 9.592, 20.003], [5.236, 4.068, 24.19], [6.046, 2.616, 20.804], [6.974, 8.924, 16.404], [2.25, 6.324, 15.893], [6.578, 8.045, 19.39], [6.065, 2.582, 23.271], [4.475, 6.952, 19.019], [8.677, 4.752, 18.822], [3.238, 4.83, 17.791], [1.65, 4.188, 16.029], [1.058, 7.874, 16.346], [5.557, 9.158, 17.885], [8.451, 2.146, 14.568], [4.877, 3.68, 16.829], [8.538, 2.332, 16.996], [4.88, 8.064, 15.781], [0.284, 9.655, 16.808], [8.39, 8.648, 19.815], [3.335, 3.17, 15.734], [5.166, 5.549, 15.882], [9.206, 8.17, 14.18], [7.483, 1.29, 18.254], [7.115, 0.713, 14.093], [5.639, 6.846, 14.533], [3.932, 6.706, 17.043], [0.281, 4.826, 17.426], [0.778, 8.628, 14.35], [6.751, 6.215, 20.377], [2.89, 9.921, 15.086]]}, "run_times": ["melt and quench of 2 cells with the learned potential PET-MAD, 64 runs (167 atoms): 2,105 to 6,058 s each on 4 vCPUs (AMD EPYC, Intel Xeon).", "r²SCAN relaxation, 128 runs (167 atoms): 113 to 1,350 s each on 16 vCPUs (AMD EPYC, Intel Xeon).", "HSE06 single point, 4 runs (167 atoms): 551 to 1,048 s each on 16 vCPUs (Intel Xeon)."]}